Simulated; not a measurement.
{"formula": "Ca4ZrTi3Si4O20", "space_group": "P-1", "property": "relaxed structure and formation energy", "method": {"name": "r²SCAN", "program": "dft", "known_error": "On oxides and halides in our tests, it missed measured formation enthalpies by 0.07 eV per atom and volumes by 1% on average. Its competing phases and elements may have used any of our builds. Put on one zero, their energies agreed within 0.13 meV per atom in nine of ten, but about one magnetic run in fifty ended in another state."}, "notes": ["The hull is built from a list of measured and predicted phases of these elements, in the same method. Most of those were relaxed by a learned potential and then loosely by DFT, which in a few left the potential's cell as it was.", "In our tests the cohesive energies of 22 transition metals missed by 0.4 eV per atom on average, and a compound carries its elements' errors in proportion.", "A label such as Ca1 counts that element's sites, in the structure's order.", "Our list of phases has no other structure of this formula, so none was compared.", "The relaxed crystal is itself among the listed phases, one from the Materials Project.", "In a wide-gap oxide of Ti, V, Nb, Ta, Mo or W, the gap in r²SCAN is typically 0 to 15% below the measured edge of absorption, by our tests."], "caution": "Some of these results are doubtful; see the notes after them.", "structure": {"cell": {"a": 5.425, "b": 5.526, "c": 13.159, "alpha": 92.05, "beta": 92.8, "gamma": 106.16}, "sites": [["Ca", "2i", 0.0343, 0.6913, 0.372], ["Ca", "2i", 0.4828, 0.811, 0.1501], ["Zr", "1a", 0, 0, 0], ["Ti", "1h", 0.5, 0.5, 0.5], ["Ti", "2i", 0.2501, 0.2476, 0.2541], ["Si", "2i", 0.1946, 0.5588, 0.8676], ["Si", "2i", 0.3065, 0.9455, 0.62], ["O", "2i", 0.0901, 0.5037, 0.1937], ["O", "2i", 0.0954, 0.9541, 0.7047], ["O", "2i", 0.2185, 0.059, 0.1334], ["O", "2i", 0.2135, 0.3379, 0.9433], ["O", "2i", 0.2453, 0.6764, 0.5542], ["O", "2i", 0.2576, 0.8277, 0.932], ["O", "2i", 0.2901, 0.1719, 0.5461], ["O", "2i", 0.3023, 0.4417, 0.3771], ["O", "2i", 0.4003, 0.5462, 0.7816], ["O", "2i", 0.4125, 0.9919, 0.3172]], "relaxed_in": "r²SCAN", "before_relaxation": {"source": "a calculated one from the Materials Project", "space_group": "P-1", "cell": {"a": 5.53, "b": 5.567, "c": 13.231, "alpha": 92.35, "beta": 92.17, "gamma": 105.71}, "sites": [["Ca", "2i", 0.046, 0.7035, 0.376], ["Ca", "2i", 0.4531, 0.7894, 0.1322], ["Zr", "1a", 0, 0, 0], ["Ti", "1h", 0.5, 0.5, 0.5], ["Ti", "2i", 0.25, 0.2483, 0.2537], ["Si", "2i", 0.2028, 0.5608, 0.8705], ["Si", "2i", 0.3053, 0.9439, 0.6229], ["O", "2i", 0.0747, 0.4979, 0.192], ["O", "2i", 0.0818, 0.9513, 0.7015], ["O", "2i", 0.2086, 0.0528, 0.1336], ["O", "2i", 0.2155, 0.3455, 0.9504], ["O", "2i", 0.246, 0.6718, 0.5576], ["O", "2i", 0.2692, 0.8313, 0.9363], ["O", "2i", 0.296, 0.1692, 0.5467], ["O", "2i", 0.3041, 0.4451, 0.3772], ["O", "2i", 0.4176, 0.5414, 0.7897], ["O", "2i", 0.4212, 0.9963, 0.3122]]}}, "values": {"formation_energy_eV_per_atom": -3.349, "energy_above_hull_meV_per_atom": 6, "cohesive_energy_eV_per_atom": 6.59, "band_gap_eV": 3.59, "density_g_per_cm3": 3.64, "volume_Å3_per_atom": 11.81, "magnetic_order": "none", "dimensions_of_bonding": 3, "is_polar": false, "nearest_neighbours_Å": {"Si–O": 1.63, "Ti–O": 1.84, "Zr–O": 2.03, "Ca–O": 2.25}, "neighbours": {"Ca1": "8 O (7 at 2.27 to 2.62 and 1 at 3.00 Å) [1 more O at 3.38 Å]", "Ca2": "8 O (6 at 2.25 to 2.47 and 2 at 2.88 to 3.08 Å) and 1 Si at 3.05 Å [1 more O at 3.51 Å]", "Zr": "6 O (2 at 2.03, 2 at 2.09 and 2 at 2.11 Å) [ZrO₆ octahedron]", "Ti1 and Ti2": "6 O at 1.84 to 2.04 Å [TiO₆ octahedron, uneven bonds, angles 87 to 94°]", "Si1 and Si2": "4 O at 1.63 to 1.65 Å [SiO₄ tetrahedron, angles 103 to 114°]", "O1, O5 and O10": "1 Si at 1.64 to 1.65 Å, 1 Ti at 2.02 to 2.04 Å (Si–O–Ti 126 to 128°) and 2 Ca at 2.41 to 2.62 Å", "O2 and O9": "1 Si at 1.64 to 1.65 Å, 1 Ti at 2.01 Å (Si–O–Ti 137 to 140°) and 2 Ca (1 at 2.42 to 2.49 and 1 at 2.88 to 3.00 Å)", "O3": "1 Ti at 1.84 Å, 1 Zr at 2.03 Å and 1 Ca at 2.25 Å", "O4": "1 Si at 1.63 Å, 1 Zr at 2.09 Å (Si–O–Zr 143°) and 1 Ca at 2.40 Å", "O6": "1 Si at 1.63 Å, 1 Zr at 2.11 Å (Si–O–Zr 129°) and 2 Ca at 2.42 and 3.08 Å", "O7": "1 Si at 1.63 Å, 1 Ti at 1.99 Å (Si–O–Ti 142°) and 1 Ca at 2.39 Å", "O8": "2 Ti at 1.86 and 1.87 Å (142° apart) and 1 Ca at 2.27 Å"}, "shortest_distances_of_other_pairs_Å": {"Ti–Si": 3.27, "Ca–Ti": 3.3, "Zr–Si": 3.38, "Ca–Zr": 3.45, "Ti–Ti": 3.53, "Zr–Ti": 3.62, "Ca–Ca": 3.85, "Si–Si": 3.85}, "lowest_mixture_of_other_formulas": [{"formula": "CaTiSiO5", "space_group": "P2_1/c", "share_of_atoms": 0.75, "formation_energy_eV_per_atom": -3.323, "structure_is_from": "the Materials Project"}, {"formula": "CaSiO3", "space_group": "P-1", "share_of_atoms": 0.156, "formation_energy_eV_per_atom": -3.277, "structure_is_from": "the Materials Project"}, {"formula": "ZrO2", "space_group": "P2_1/c", "share_of_atoms": 0.094, "formation_energy_eV_per_atom": -3.742, "structure_is_from": "the Materials Project"}], "energy_above_that_mixture_meV_per_atom": 6}, "notes_on_the_results": {"notes": ["DFT reaches this structure both by itself and after a learned potential has taken the relaxation's first steps. No distortion of lower symmetry was looked for, except any that an order of spins or orbitals brings, so the crystal may be unstable against one.", "Through its 8 O, Ca1 shares edges with 3 Ca, 4 Ti and 2 Si, and corners with 1 Ti and 3 Si. Through its 8 O, Ca2 shares edges with 3 Ca, 2 Zr, 2 Ti and 2 Si, and corners with 1 Ti and 3 Si. Through its 6 O, Zr shares edges with 4 Ca, and corners with 2 Ti and 4 Si. Through its 6 O, Ti1 shares edges with 4 Ca, and corners with 2 Ti (Ti–O–Ti 142°) and 4 Si. Through its 6 O, Ti2 shares edges with 4 Ca, and corners with 2 Ca, 1 Zr, 1 Ti (Ti–O–Ti 142°) and 4 Si. Through its 4 O, Si1 shares edges with 2 Ca, and corners with 3 Ca, 2 Zr and 2 Ti. Through its 4 O, Si2 shares edges with 2 Ca, and corners with 3 Ca and 4 Ti.", "The formation energy is relative to fcc Ca, ω-Zr (lower in r²SCAN than its usual form), ω-Ti (lower in r²SCAN than its usual form), diamond Si and O₂ molecules.", "No moments survive from a start with parallel spins.", "Whether the band gap is direct is left open, since the calculated cell is nearly 2 copies of a smaller one, whose bands it folds together."]}, "run_times": {"relaxation_and_ground_state": ["The learned potential PET-MAD, first guess at the structure, which DFT may not use (32 atoms): 14 s on 4 vCPUs (Intel Xeon).", "r²SCAN single point, 3 runs (32 atoms): from 39 s (32 k-points, spin-polarised) to 71 s (120 k-points) on 4 vCPUs (Intel Xeon 6975P-C), summing to 2.5 min.", "r²SCAN relaxation, 2 runs (32 atoms): 27 s (18 k-points, 7 steps) and 42 s (30 k-points, 5 steps) on 4 vCPUs.", "r²SCAN single point with band energies, 2 runs (32 atoms, 30 k-points): 25 s (bands at 30 k-points) and 73 s (bands at 106 k-points) on 4 vCPUs (AMD EPYC).", "r²SCAN single point with band energies (32 atoms, 30 k-points, bands at 31 k-points): 12 s on 16 vCPUs (Intel Xeon).", "Together these used 25 vCPU-minutes."]}}